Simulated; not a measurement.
{"formula": "Ca2Ir2GeSi", "space_group": "P4mm", "property": "Mössbauer parameters", "of": {"nucleus": "193Ir"}, "method": {"name": "r²SCAN", "program": "dft", "known_error": "These runs use's own PAW data, which differ from the ground state's."}, "notes": ["Spin–orbit coupling is left out, which can move the gradients at and beside Ir. In our tests it moved some heavy elements' by next to nothing, and Bi's in Bi₂Se₃ by over half."], "values": {"sites": {"Ir": {"isomer_shift_mm_per_s": -0.2, "quadrupole_splitting_mm_per_s": 1.24, "Vzz_1e21_V_per_m2": 7.42, "asymmetry": 0.72, "Vzz_axis": "along c"}}}, "structure": {"cell": {"a": 4.145, "c": 6.976}, "sites": [["Ca", "1a", 0, 0, 0], ["Ca", "1b", 0.5, 0.5, 0.3466], ["Ir", "2c", 0.5, 0, 0.6781], ["Ge", "1a", 0, 0, 0.4716], ["Si", "1b", 0.5, 0.5, 0.8555]], "relaxed_in": "r²SCAN", "starting_structure": "a calculated one from the Open Quantum Materials Database"}, "ground_state": {"method": "r²SCAN", "program": "dft", "energy_above_hull_meV_per_atom": 68, "magnetic_order": "none"}, "notes_on_the_results": {"notes": ["The parameters are for atoms at rest. Velocities are for the γ ray of 73 keV. The splitting has the sign of eQVzz, for the ground level's tabulated quadrupole moment Q of +751 mb (Stone, IAEA, INDC(NDS)-0833, 2021).", "By Löwdin's projections in the DFT code, Ir's d orbitals hold 8.11 electrons, and dxy + dx²−y² − (dxz + dyz)/2 − dz² is −0.19, with z along the axis of Vzz. These counts move charge from anions to cations, so they compare only between sites with like neighbours, and to about 0.03 electron. A positive imbalance makes Vzz more positive, but uneven p orbitals, which aren't counted, often outweigh it.", "The isomer shift is against Ir metal, from the density at the nucleus by a straight line that is fitted to the measured shifts of 7 sites. So few sites make the known error itself unsure, and five of them are complex ions, which we calculated in salts of our own choice."]}, "run_times": {"this_property": ["r²SCAN single point with electric field gradients (6 atoms, 3,136 k-points): 59 s on 4 vCPUs (Intel Xeon).", "r²SCAN single point with electric field gradients on a coarser k-mesh as a check (6 atoms, 1,536 k-points): 32 s on 4 vCPUs (Intel Xeon).", "r²SCAN single point (6 atoms, 720 k-points): 18 s on 4 vCPUs (AMD EPYC).", "Together these used 7.3 vCPU-minutes."]}}